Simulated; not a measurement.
{"formula": "ZrTa3N6", "space_group": "P2_1/m", "property": "Bader charges", "method": {"name": "r²SCAN, with Bader's analysis of the density", "program": "our DFT code", "known_error": "In our tests on over 100 crystals, our DFT code's and VASP's mean charges of an element differed by 0.01 e in the median, and by about 0.3 e at most, in perchlorates, where our DFT code's match a calculation with all the electrons."}, "notes": ["Sites are numbered by element in the order of the structure's list, and are given only where an element's atoms differ by 0.05 e or more.", "A Bader charge is not an oxidation state: in a salt it's usually smaller, and in an alloy it also counts how the atoms share the space.", "Our own script averages the atoms' charges, and gives any maximum of the density on a bond between two like atoms of a non-metal or metalloid to those atoms.", "Electrons between the atoms, as in an electride, count as an atom's unless the density has a maximum there.", "The values leave out spin–orbit coupling."], "structure": {"cell": {"a": 8.552, "b": 3.085, "c": 8.729, "beta": 107.87}, "sites": [["Zr", "2e", 0.051, 0.25, 0.1922], ["Ta", "2e", 0.1673, 0.25, 0.5821], ["Ta", "2e", 0.4344, 0.25, 0.326], ["Ta", "2e", 0.6846, 0.25, 0.0153], ["N", "2e", 0.1278, 0.25, 0.9645], ["N", "2e", 0.3978, 0.25, 0.5623], ["N", "2e", 0.4747, 0.25, 0.1096], ["N", "2e", 0.73, 0.25, 0.7666], ["N", "2e", 0.7993, 0.25, 0.2554], ["N", "2e", 0.9206, 0.25, 0.5903]], "relaxed_in": "r²SCAN", "starting_structure": "a calculated one from the Alexandria database"}, "values": {"mean_charges_e": {"Zr": 2.26, "Ta": 2.58, "N": -1.67}, "charges_of_unlike_sites_e": {"N1": -1.69, "N2": -1.71, "N3": -1.61, "N4": -1.67, "N5": -1.63, "N6": -1.7}, "mean_basin_volumes_Å3": {"Zr": 10.6, "Ta": 9.8, "N": 11.6}}, "ground_state": {"method": "r²SCAN", "program": "our DFT code", "energy_above_hull_meV_per_atom": 27, "magnetic_order": "none"}, "run_times": {"this_property": ["Our DFT code, r²SCAN single point with Bader charges (20 atoms, 400 k-points): 19 s on 16 vCPUs (AMD EPYC)."]}}